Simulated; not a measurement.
{"formula": "CuCr2Te4", "space_group": "Fd-3m", "property": "electric field gradients and quadrupole couplings", "method": {"name": "r²SCAN+rVV10", "program": "dft", "known_error": "In our tests on 74 crystals, none a known magnet or with a U, 83 quadrupole couplings lay typically 10% from the measured ones, but small ones can be far off, and in four salts with nearly degenerate d orbitals Fe's Mössbauer splittings were mostly 1.6 to 3 times too large."}, "notes": ["The gradients are for atoms at rest. Vzz is the tensor's principal value of largest size.", "Spin–orbit coupling is left out, which can move the gradients at and beside Te. In our tests it moved some heavy elements' by next to nothing, and Bi's in Bi₂Se₃ by over half.", "The gradients are those of the magnetic state, whose order, uneven filling of the orbitals or slight distortion can give a site a gradient or an asymmetry that the structure's symmetry forbids. Where it makes a site's atoms differ, the largest is given.", "The remaining notes are on the crystal's structure and ground state.", "r²SCAN+rVV10 can give a metal moments that are too large, or that the real one lacks, and can choose the wrong order."], "caution": "Some of these results are doubtful; see the notes after them.", "values": {"sites": {"Cu": {"Vzz_1e21_V_per_m2": 0.0}, "Cr": {"Vzz_1e21_V_per_m2": 0.0}, "Te": {"Vzz_1e21_V_per_m2": 0.67, "asymmetry": 0.0}}}, "structure": {"origin_choice": 2, "cell": {"a": 11.141}, "sites": [["Cu", "8a", 0.125, 0.125, 0.125], ["Cr", "16d", 0.5, 0.5, 0.5], ["Te", "32e", 0.2562, 0.2562, 0.2562]], "relaxed_in": "r²SCAN+rVV10", "starting_structure": "a calculated one from the Materials Project"}, "ground_state": {"method": "r²SCAN+rVV10", "program": "dft", "energy_above_hull_meV_per_atom": 0, "magnetic_order": "ferromagnetic"}, "notes_on_the_results": {"notes": ["At Cr, Vzz is under 0.005 in size, and is counted as zero.", "At Te, a coarser mesh of k-points may change the gradient by up to a quarter, or by 0.04 × 10²¹ V/m² where it is small."]}, "run_times": {"this_property": ["r²SCAN+rVV10 single point with electric field gradients, 2 runs (14 atoms, spin-polarised): 26 s (8×8×8 k-mesh) and 30 s (7×7×7 k-mesh) on 16 vCPUs (AMD EPYC)."]}}